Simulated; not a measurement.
{"title": "Ga(C₂H₅)₃(g) → Ga(C₂H₅)₂* + C₂H₅*, at two bonded surface atoms (bare Al and bare N) on AlN(11-20)", "sort": "dissociative adsorption", "process": "epitaxy on AlN from the vapour, or its doping, pretreatment or contamination", "equation": "Ga(C₂H₅)₃(g) → Ga(C₂H₅)₂* + C₂H₅*", "surface": "AlN(11-20): the unreconstructed a-plane. It is clean. The site is two bonded surface atoms (Al and N), which are bare. In the equation, * marks a group on the surface.", "molecules": ["triethylgallium"], "series": [{"series": "dissociative adsorption, as the reaction changes (crystal: AlN; face: (11-20); cover of the other sites: none; at two bonded surface atoms (bare Al and bare N))", "what_changes": "the reaction", "here": "Ga(C₂H₅)₃(g) → Ga(C₂H₅)₂* + C₂H₅*"}, {"series": "dissociative adsorption, as the crystal changes (reaction: Ga(C₂H₅)₃(g) → Ga(C₂H₅)₂* + C₂H₅*; face: (11-20); cover of the other sites: none; site: two bonded surface atoms)", "what_changes": "the crystal", "here": "AlN, at two bonded surface atoms (bare Al and bare N)"}, {"series": "dissociative adsorption, as the face changes (reaction: Ga(C₂H₅)₃(g) → Ga(C₂H₅)₂* + C₂H₅*; crystal: AlN; cover of the other sites: none)", "what_changes": "the face", "here": "(11-20), at two bonded surface atoms (bare Al and bare N)"}], "method": {"slab": "The slab has 5 atomic layers, and was built at the bulk's r²SCAN+rVV10 lattice constants. Its lowest layer is held, as is the underside's ending of H. The top's reconstruction and cover were chosen, and weren't tested against others. For this record DFT relaxed all but the 32 held atoms of the slab's 96 (Al₄₀N₄₀H₁₆), in a periodic cell of 10.75 by 9.95 Å at 90° (1.07 nm²) that is 25 Å high. Any DFT that went into making the slab beforehand, as for its lattice constants, was done in our DFT code, another plane-wave PAW code.", "dft": "Plane-wave PAW DFT in VASP 6.6.1, with a cutoff of 500 eV, a 2×2 mesh of k-points shifted from Γ by 0.5 and 0.5 of a step, Gaussian smearing of 0.02 eV and a dipole correction. Each gas is one molecule in a box, at the same cutoff. The PAW datasets are VASP's Al, C_GW_new, Ga_d, H_GW and N_GW_new, whose projectors are applied in real space on slabs. Structures were converged on r²SCAN+rVV10's own forces, to 0.03 eV/Å unless a doubt says otherwise, by our optimiser, in which a learned potential only chooses the next point. Each energy is then a single point from a fresh start, with its total moment held at a whole number. Where a closed shell on a slab had orbitals that polarise easily, or a narrow gap, a start with opposed moments was tried too, and a triplet if that won, if the gap was narrow or, in r²SCAN+rVV10, if one atom had filled and empty levels close together. A molecule with a small gap was tried at other total moments. Other methods began from r²SCAN+rVV10's moments, and on a slab kept an open shell's total. The lowest state is given, and that search can miss a lower one. The values in HSE06-D3(BJ), rev-vdW-DF2 and RPBE are such single points on r²SCAN+rVV10's structures, and not those methods' own minima or saddles. RPBE has no dispersion term, so can put a state that dispersion binds, as it does a large adsorbed molecule, far too high. Short launches in RPBE start each run, seed its spins, and print the charges of r²SCAN+rVV10's orbitals, which they then hold still. Their energies and forces, of which VASP can warn, aren't used.", "search": "Paths were searched with the potential PET-MAD (PET-MAD-S 1.6, learned from r²SCAN without spin), with D3(BJ) added. From 2 choices of reacting atoms it relaxed 125 poses with the bonds half made, tried to climb from 17 of them to saddles, and drove the bonds from 10 other starts, and found 11 paths, repeats included. The choices were of these sorts: Ga(C₂H₅)₂ goes to the Al atom and C₂H₅ to the N atom; Ga(C₂H₅)₂ goes to the N atom and C₂H₅ to the Al atom. 4 of the lowest paths were then tried in DFT. The record gives one that runs downhill from the gas if there is one, and otherwise the lowest, preferring those without side reactions. Each saddle has a negative curvature in DFT, and was followed down on both sides. A lower path, or another reaction altogether, may exist. Any barrier between the gas and the path's start wasn't searched for in DFT.", "zero_point_terms": "They are harmonic, from the vibrations of 20 atoms at and around the reacting bonds, with all the others held. Each is for r²SCAN+rVV10's own states, and needn't suit a method whose value is between others. None is given for a value whose free molecule isn't wholly among those atoms. DFT's are from central differences of 0.03 Å, which soften the turning of an X–H, so that a free H₂'s or HF's reads up to about 200i cm⁻¹. "}, "known_errors": ["This sort of step missed our check against measurements. Against 3 measured activation energies of hydrides' and HCl's sticking on Si(001) and Ge(001), with zero-point terms added and the lowest of our mechanisms for each, r²SCAN+rVV10 was off by 0.33 eV on average (98% of their mean size), and too low in each. On the same structures the error was 0.26 eV (77%) in HSE06-D3(BJ), 0.21 eV (62%) in rev-vdW-DF2, 0.19 eV (57%) in RPBE. An apparent activation energy of sticking is only a rough measure of the saddle's energy from the gas. These checks, and any counts of repeated searches, are from calculations in our DFT code, another code. On our DFT code's structures for 81 cases, VASP's barriers and energies differed from that code's by a mean 0.016 eV in r²SCAN+rVV10 (1.4% of their mean size), by 0.009 eV or less in HSE06-D3(BJ) and RPBE (under 1%), and by 0.031 eV in rev-vdW-DF2 (3%). In the 38 quickest of 64 cases that were repeated whole, r²SCAN+rVV10's values differed by a median 0.013 eV (1%). But three of those searches ended with another path or site, and had values up to fourfold, or 1.5 eV, apart.", "In 94 random steps of this kind, a second search with two to four times the tries found a path more than 0.1 eV lower, or one with no barrier, in 6, where barriers averaged 1.0 eV. Six slower ones hadn't ended, and neither search can find a mechanism that wasn't among its routes.", "In our DFT code, a finer k-mesh moved barriers and reaction energies by under 0.01 eV on average (under 1%), and by 0.17 eV at most.", "Energies are electronic ones, extrapolated to no smearing, with no zero-point, thermal or entropy terms and no spin–orbit coupling. They hold for this slab and coverage, and the slab's size wasn't varied for this case."], "reacting_bonds": {"site_and_mechanism": "Ga(C₂H₅)₂ goes to the N atom and C₂H₅ to the Al atom", "bonds_to_form": ["Ga97–N7", "C98–Al10"], "bonds_to_break": ["Ga97–C98"]}, "outcome": "One saddle was found on the path.", "values": [{"quantity": "barrier", "definition": "The energy of the saddle less that of the adsorbed complex. The path itself starts 0.23 eV above the latter, and no barrier between those two was calculated.", "eV": {"r²SCAN+rVV10": 0.5, "HSE06-D3(BJ)": 0.48, "rev-vdW-DF2": 0.45, "RPBE": 0.4}, "agreement": "The slab's 3 methods with dispersion span 0.05 eV, or 10% of r²SCAN+rVV10's value.", "zero_point_term_to_add_eV": {"r²SCAN+rVV10": -0.05}}, {"quantity": "saddle's energy from the gas", "definition": "The energy of the saddle less that of the reactants apart. It's negative where the saddle lies below the gas's level.", "eV": {"r²SCAN+rVV10": -2.28, "HSE06-D3(BJ)": -2.53, "rev-vdW-DF2": -1.95, "RPBE": -0.18}, "agreement": "The slab's 3 methods with dispersion agree on the sign, and span 0.58 eV, or 25% of r²SCAN+rVV10's value. RPBE, without dispersion, has the same sign as r²SCAN+rVV10."}, {"quantity": "reverse barrier", "definition": "The energy of the saddle less that of the path's end.", "eV": {"r²SCAN+rVV10": 0.06, "HSE06-D3(BJ)": 0.05, "rev-vdW-DF2": 0.09, "RPBE": 0.09}, "agreement": "The slab's 3 methods with dispersion span 0.04 eV.", "zero_point_term_to_add_eV": {"r²SCAN+rVV10": -0.01}}, {"quantity": "adsorption energy", "definition": "The energy of the adsorbed complex less that of the reactants apart. It's negative where the gas binds, before it reacts. Only places near the reacting sites were searched.", "eV": {"r²SCAN+rVV10": -2.78, "HSE06-D3(BJ)": -3.01, "rev-vdW-DF2": -2.4, "RPBE": -0.57}, "agreement": "The slab's 3 methods with dispersion agree on the sign, and span 0.61 eV, or 22% of r²SCAN+rVV10's value. RPBE, without dispersion, has the same sign as r²SCAN+rVV10."}, {"quantity": "reaction energy", "definition": "The energy of the path's end less that of the reactants apart. It's negative where the step releases energy. The product is the minimum in which this path ends, and may not be the lowest.", "eV": {"r²SCAN+rVV10": -2.34, "HSE06-D3(BJ)": -2.58, "rev-vdW-DF2": -2.04, "RPBE": -0.27}, "agreement": "The slab's 3 methods with dispersion agree on the sign, and span 0.54 eV, or 23% of r²SCAN+rVV10's value. RPBE, without dispersion, has the same sign as r²SCAN+rVV10."}, {"quantity": "reaction energy to the lowest product found", "definition": "The same equation's energy, to the lowest product of a separate search over sites and conformers, which a learned potential proposed and DFT relaxed. No path to that product was calculated. This case's series take this value. Its route or site, before it relaxed: Ga(C₂H₅)₂ goes to the N atom and C₂H₅ to the Al atom. In it N7 is bonded to Al5, Al25, Ga97 and Al10; Al10 is bonded to N12, N24, N7 and C98; Ga97 is bonded to N7, C112 and C105; C98 is bonded to H104, H103, C99 and Al10.", "eV": {"r²SCAN+rVV10": -2.48, "HSE06-D3(BJ)": -2.74, "rev-vdW-DF2": -2.19, "RPBE": -0.48}, "agreement": "The slab's 3 methods with dispersion agree on the sign, and span 0.55 eV, or 22% of r²SCAN+rVV10's value. RPBE, without dispersion, has the same sign as r²SCAN+rVV10."}], "rate_constants": {"about": "log₁₀ of rates in s⁻¹ over one saddle at one site, by harmonic transition-state theory. Each takes its method's energies, and r²SCAN+rVV10's quantum vibrations of the atoms that the zero-point terms cover, with those under 50 cm⁻¹ raised to that. The spread is that of the methods with dispersion. It isn't the whole error, since tunnelling, other paths, anharmonic motion and the other atoms' entropy are left out. None is given where a barrier is too low for the theory, or from a molecule that the method binds by under 3kT. They haven't been checked against measurements, and aren't rates of growth or etching.", "tables": [{"of": "From the adsorbed complex over the saddle. The molecule can desorb instead, so this doesn't rank gases by how readily they react.", "rates": [{"celsius": 1100, "log10_per_second": {"r²SCAN+rVV10": 11.1, "HSE06-D3(BJ)": 11.2, "rev-vdW-DF2": 11.3, "RPBE": 11.5}, "spread_in_decades": 0.2}, {"celsius": 1350, "log10_per_second": {"r²SCAN+rVV10": 11.4, "HSE06-D3(BJ)": 11.5, "rev-vdW-DF2": 11.5, "RPBE": 11.7}, "spread_in_decades": 0.1}, {"celsius": 1600, "log10_per_second": {"r²SCAN+rVV10": 11.6, "HSE06-D3(BJ)": 11.7, "rev-vdW-DF2": 11.7, "RPBE": 11.9}, "spread_in_decades": 0.1}]}, {"of": "Backwards from the path's end over the saddle.", "rates": [{"celsius": 1100, "log10_per_second": {"r²SCAN+rVV10": 12.5, "HSE06-D3(BJ)": null, "rev-vdW-DF2": 12.4, "RPBE": 12.4}}, {"celsius": 1350, "log10_per_second": {"r²SCAN+rVV10": 12.6, "HSE06-D3(BJ)": 12.6, "rev-vdW-DF2": 12.5, "RPBE": 12.5}, "spread_in_decades": 0.1}, {"celsius": 1600, "log10_per_second": {"r²SCAN+rVV10": 12.6, "HSE06-D3(BJ)": 12.6, "rev-vdW-DF2": 12.5, "RPBE": 12.5}, "spread_in_decades": 0.1}]}]}, "notes": ["HSE06-D3(BJ)'s exact exchange is on VASP's coarser grid (PRECFOCK = Fast). "], "states": {"about": "All of these are r²SCAN+rVV10's, unless a key names another method. An atom's number is its place in the cell, and a bonded neighbour is any atom within about 1.3 times the sum of the covalent radii, which at a saddle can be a mere contact. Energies count from the surface before the step, with any arriving gas far away. An imaginary wavenumber is from DFT's curvature along a direction that the optimiser's model gave, so its size is roughly a lower limit. A slab's gap and edges are those of the whole thin slab at its k-points, surface states and underside included, so they aren't the material's own. Those points omit Γ, so they can overstate even the slab's gap, and serve only to compare states. Where a molecule has no bound empty level, its LUMO is a state of its box. The dipole is the whole cell's, and is positive where its positive end is on top. Bader's charges are from VASP's smooth valence density, in basins that critic2 found, and in tests lay up to 0.23 e from those of our DFT code (about 6% of Si's, and 10% of H's). ", "in_order": [{"state": "the surface before the step", "is": "a minimum", "bonded_neighbours_Å": {"N7": "Al5 1.78, Al10 1.79, Al25 1.85", "Al10": "N12 1.78, N7 1.79, N24 1.85"}, "bader_charges_e": {"N7": -2.34, "Al10": 2.34}, "gap_eV": {"r²SCAN+rVV10": 4.03, "HSE06-D3(BJ)": 4.75}, "band_edges_from_the_vacuum_eV": {"r²SCAN+rVV10": {"highest_filled": -6.06, "lowest_empty": -2.03}, "HSE06-D3(BJ)": {"highest_filled": -6.55, "lowest_empty": -1.8}}, "dipole_e_Å": 0.78}, {"state": "the arriving gas", "is": "a molecule of GaC₆H₁₅", "lengths_Å": {"Ga97–C98": 1.98}, "bonded_neighbours_Å": {"Ga97": "C105 1.97, C112 1.98, C98 1.98", "C98": "H103 1.09, H104 1.10, C99 1.54, Ga97 1.98"}, "bader_charges_e": {"Ga97": 1.21, "C98": -0.26}, "homo_lumo_gap_eV": {"r²SCAN+rVV10": 4.67, "HSE06-D3(BJ)": 5.41}}, {"state": "the adsorbed complex", "is": "a minimum off the path, the lowest that was found with the gas whole, which may lie at another site", "energy_eV": -2.78, "lengths_Å": {"Ga97–C98": 1.99, "Ga97–N7": 1.99, "Ga97–Al5": 2.62}, "bonded_neighbours_Å": {"Al5": "N4 1.81, N7 1.88, N19 1.88, H118 2.03, C112 2.16", "N7": "Al10 1.83, Al5 1.88, Al25 1.88, Ga97 1.99", "Ga97": "C105 1.99, C98 1.99, C112 2.17, N7 1.99", "C98": "H103 1.10, H104 1.11, C99 1.53, Ga97 1.99, Al9 2.39"}, "bader_charges_e": {"Al5": 2.39, "N7": -2.24, "Ga97": 1.32, "C98": -0.46, "sum over the atoms from the gas": -0.28}, "gap_eV": {"r²SCAN+rVV10": 3.93, "HSE06-D3(BJ)": 4.72}, "dipole_e_Å": 1.11, "other_bonds_since_the_reactants": "Al5–C112, Al5–H118, Al9–C98 and Al9–H104 formed"}, {"state": "the path's start", "is": "a minimum", "energy_eV": -2.55, "lengths_Å": {"Ga97–N7": 1.98, "C98–Al10": 2.33, "Ga97–C98": 2.1}, "other_bonds_since_the_reactants": "Al5–C112, Al5–H118 and Al10–H103 formed"}, {"state": "the saddle", "is": "a saddle", "energy_eV": -2.28, "lengths_Å": {"Ga97–N7": 1.92, "C98–Al10": 2.13, "Ga97–C98": 2.39}, "angles_deg": {"C98–Ga97–N7": 92, "Ga97–C98–Al10": 74}, "bonded_neighbours_Å": {"N7": "Al25 1.85, Al5 1.85, Al10 1.90, Ga97 1.92", "Al10": "N12 1.82, N7 1.90, N24 1.91, C98 2.13", "Ga97": "N7 1.92, C105 1.97, C112 2.04, C98 2.39", "C98": "H103 1.10, H104 1.11, C99 1.54, Al10 2.13, Ga97 2.39"}, "bader_charges_e": {"N7": -2.22, "Al10": 2.39, "Ga97": 1.34, "C98": -0.67, "sum over the atoms from the gas": -0.28}, "gap_eV": {"r²SCAN+rVV10": 3.67, "HSE06-D3(BJ)": 4.45}, "dipole_e_Å": 1.2, "other_bonds_since_the_reactants": "Al5–C112 and Al5–H118 formed"}, {"state": "the path's end", "is": "a minimum", "energy_eV": -2.34, "lengths_Å": {"Ga97–N7": 1.89, "C98–Al10": 2.03, "Ga97–C98": 2.85}, "bonded_neighbours_Å": {"N7": "Al5 1.86, Al25 1.87, Al10 1.95, Ga97 1.89", "Al10": "N12 1.83, N24 1.93, N7 1.95, C98 2.03", "Ga97": "N7 1.89, C105 1.96, C112 2.02", "C98": "H103 1.10, H104 1.13, C99 1.53, Al10 2.03"}, "bader_charges_e": {"N7": -2.18, "Al10": 2.38, "Ga97": 1.31, "C98": -0.5, "sum over the atoms from the gas": -0.3}, "gap_eV": {"r²SCAN+rVV10": 3.24, "HSE06-D3(BJ)": 4.06}, "dipole_e_Å": 1.18, "other_bonds_since_the_reactants": "Al5–C112 formed"}]}, "structures": {"about": "Positions in Å of the reacting groups and the atoms that hold them, with the vacuum along +z. The slab is periodic in its plane, so two bonded atoms may be printed a cell apart. The minima and saddles are r²SCAN+rVV10's.", "the path's start": "Al5 4.60 2.51 13.42; N7 4.50 4.37 13.43; Al10 6.21 5.07 13.42; N12 6.26 6.86 13.47; N24 7.17 4.39 11.97; Al25 3.57 5.00 11.97; Ga97 4.58 4.27 15.41; C98 6.65 4.58 15.65; C99 7.22 3.49 16.57; H100 6.63 3.40 17.49; H101 7.19 2.52 16.06; H102 8.25 3.70 16.85; H103 7.44 4.64 14.86; H104 6.73 5.57 16.12; C105 3.52 5.62 16.38; C106 3.62 7.00 15.73; H107 3.09 7.80 16.26; H108 4.67 7.32 15.65; H109 3.11 6.97 14.74; H110 2.47 5.31 16.42; H111 3.85 5.68 17.43; C112 3.84 2.32 15.60; C113 4.52 1.40 16.62; H114 3.91 0.52 16.84; H115 5.48 1.05 16.25; H116 4.70 1.93 17.56; H117 2.84 2.62 15.95; H118 3.50 1.64 14.77", "the saddle": "Al5 4.61 2.50 13.37; N7 4.49 4.35 13.43; Al10 6.25 5.04 13.57; N12 6.25 6.86 13.47; N24 7.16 4.39 12.02; Al25 3.58 5.00 11.96; Ga97 4.33 4.26 15.34; C98 6.67 4.61 15.62; C99 7.70 3.51 15.95; H100 7.85 3.39 17.03; H101 7.40 2.54 15.53; H102 8.66 3.77 15.50; H103 7.15 5.60 15.70; H104 6.02 4.70 16.51; C105 3.43 5.68 16.37; C106 3.60 7.05 15.74; H107 3.14 7.87 16.31; H108 4.67 7.32 15.64; H109 3.06 7.08 14.77; H110 2.36 5.43 16.43; H111 3.80 5.68 17.40; C112 3.88 2.30 15.69; C113 4.77 1.59 16.71; H114 4.32 0.65 17.05; H115 5.75 1.36 16.29; H116 4.93 2.21 17.60; H117 2.86 2.42 16.07; H118 3.68 1.56 14.88", "the path's end": "Al5 4.62 2.50 13.36; N7 4.48 4.35 13.47; Al10 6.30 5.04 13.62; N12 6.25 6.87 13.46; N24 7.15 4.39 12.01; Al25 3.58 5.00 11.96; Ga97 3.92 4.19 15.27; C98 6.73 4.56 15.54; C99 7.85 3.61 15.98; H100 7.85 3.41 17.06; H101 7.75 2.64 15.47; H102 8.81 4.04 15.71; H103 6.88 5.54 16.04; H104 5.81 4.18 16.08; C105 3.23 5.67 16.36; C106 3.54 7.03 15.74; H107 3.18 7.87 16.34; H108 4.62 7.18 15.62; H109 2.98 7.13 14.79; H110 2.15 5.54 16.48; H111 3.67 5.59 17.36; C112 3.70 2.22 15.63; C113 4.65 1.69 16.71; H114 4.39 0.67 17.00; H115 5.68 1.68 16.34; H116 4.62 2.32 17.60; H117 2.65 2.18 15.95; H118 3.66 1.45 14.82"}, "run_times": ["relaxations with the learned potential PET-MAD and D3(BJ) (96 atoms): 29 s on 8 vCPUs (Intel Xeon).", "search for the step's paths with the learned potential PET-MAD and D3(BJ) (118 atoms): 2,971 s on 16 vCPUs (Intel Xeon).", "r²SCAN+rVV10 relaxation in VASP, with the learned potential PET-MAD choosing the steps, 7 runs (96 to 118 atoms): 365 to 819 s each on 32 vCPUs (AMD EPYC, Intel Xeon).", "r²SCAN+rVV10 single point in VASP, after a rough start in RPBE, 10 runs (96 to 118 atoms): 192 to 560 s each on 32 vCPUs (AMD EPYC, Intel Xeon).", "r²SCAN+rVV10 relaxation of a molecule in VASP, with the learned potential PET-MAD choosing the steps (22 atoms): 1,676 s on 8 vCPUs (AMD EPYC).", "r²SCAN+rVV10 single point of a molecule in VASP, after a rough start in RPBE (22 atoms): 285 s on 8 vCPUs (AMD EPYC).", "r²SCAN+rVV10 search for saddles and their ends in VASP, with the learned potential PET-MAD choosing the steps (118 atoms): 21,795 s on 32 vCPUs (AMD EPYC).", "rev-vdW-DF2 single point of a molecule in VASP, after a rough start in RPBE (22 atoms): 153 s on 8 vCPUs (AMD EPYC).", "RPBE single point of a molecule in VASP, after a rough start in RPBE (22 atoms): 76 s on 8 vCPUs (AMD EPYC).", "HSE06-D3(BJ) single point of a molecule in VASP, after a rough start in RPBE (22 atoms): 110 s on 8 vCPUs (AMD EPYC).", "rev-vdW-DF2 single point in VASP, after a rough start in RPBE, 5 runs (96 to 118 atoms): 305 to 395 s each on 16 vCPUs (AMD EPYC, Intel Xeon).", "RPBE single point in VASP, after a rough start in RPBE, 5 runs (96 to 118 atoms): 262 to 328 s each on 16 vCPUs (AMD EPYC).", "HSE06-D3(BJ) single point in VASP, after a rough start in RPBE, 5 runs (96 to 118 atoms): 1,119 to 1,926 s each on 32 vCPUs (AMD EPYC, Intel Xeon).", "r²SCAN+rVV10 force constants by finite differences in VASP, 4 runs (96 to 118 atoms): 2,807 to 19,164 s each on 32 vCPUs (AMD EPYC, Intel Xeon).", "r²SCAN+rVV10 force constants by finite differences in VASP (22 atoms): 6,454 s on 8 vCPUs (AMD EPYC).", "search for the lowest product with the learned potential PET-MAD and D3(BJ) (118 atoms): 518 s on 16 vCPUs (AMD EPYC)."]}